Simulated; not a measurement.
{"formula": "BiTaO4", "space_group": "Pnc2", "property": "phonon spectrum", "method": {"name": "harmonic phonons by finite displacements in r²SCAN", "program": "Our DFT code for the forces and phonopy 4.13 for the interpolation, with our own scripts for the force constants and sums", "known_error": "In our tests of r²SCAN, 11 of 136 crystals with a measured structure had an imaginary mode, and in 7 crystals whose lowest mode was at 20i to 73i cm⁻¹, VASP's lay within 9 cm⁻¹ of it."}, "notes": ["The force constants are from frozen waves at 8 distinct wavevectors, on a superlattice that is at least 10 Å across.", "The LO–TO splitting is from Born charges and ε∞ found by perturbation theory in our DFT code with r²SCAN.", "The zone's boundary is listed only where a wave doubles the cell.", "The dispersion's lines are in the reciprocal axes of the conventional cell, and run from Γ up to the wave that doubles the primitive cell. A point with * is interpolated, which is least sure for the lowest branches, and can make a real mode imaginary. At ζ = 0 the longitudinal modes have their shift for that direction.", "A negative frequency is an imaginary one.", "Wavevectors q are in the reciprocal axes of the conventional cell.", "The vibrations are calculated without spin–orbit coupling, which can shift them with such heavy atoms.", "The remaining notes are on the crystal's structure and ground state.", "With spin–orbit coupling a gap in r²SCAN is usually too narrow, so it needn't be nearer the real one than the gap without."], "caution": "Some of these results are doubtful; see the notes after them.", "structure": {"cell": {"a": 5.431, "b": 5.301, "c": 5.718}, "sites": [["Bi", "2a", 0, 0, 0], ["Ta", "2b", 0.5, 0, 0.3983], ["O", "4c", 0.2023, 0.1644, 0.3031], ["O", "4c", 0.3573, 0.742, 0.1037]], "relaxed_in": "r²SCAN", "starting_structure": "a calculated one from the Alexandria database"}, "values": {"has_imaginary_modes": true, "most_imaginary_frequency_cm-1": -58, "most_imaginary_at": "q = (1/2, 0, 0)", "highest_frequency_cm-1": 820, "optical_frequencies_at_gamma_cm-1": [61, 63, 74, 101, 119, 123, 125, 132, 159, 161, 165, 184, 227, 254, 276, 290, 291, 318, 329, 372, 391, 404, 410, 424, 483, 523, 545, 581, 591, 614, 615, 757, 819], "frequencies_at_zone_boundary_cm-1": {"q = (1/2, 0, 0)": [-58, 37, 58, 63, 75, 75, 104, 111, 132, 160, 166, 167, 172, 191, 205, 243, 256, 265, 276, 318, 337, 353, 379, 385, 386, 395, 430, 490, 516, 556, 604, 625, 632, 744, 759, 820], "q = (0, 0, 1/2)": [28, 28, 63, 63, 90, 90, 100, 100, 135, 135, 143, 143, 174, 174, 233, 233, 240, 240, 325, 325, 331, 331, 384, 384, 406, 406, 486, 486, 534, 534, 592, 592, 665, 665, 794, 794], "q = (1/2, 1/2, 0)": [38, 38, 67, 67, 83, 83, 102, 102, 109, 109, 152, 152, 202, 202, 210, 210, 248, 248, 281, 281, 354, 354, 389, 389, 396, 396, 440, 440, 569, 569, 597, 597, 667, 667, 791, 791], "q = (1/2, 1/2, 1/2)": [44, 44, 76, 76, 82, 82, 111, 111, 126, 126, 141, 141, 178, 178, 244, 244, 256, 256, 283, 283, 340, 340, 381, 381, 409, 409, 458, 458, 548, 548, 584, 584, 673, 673, 791, 791], "q = (0, 1/2, 1/2)": [46, 46, 73, 73, 99, 99, 121, 121, 134, 134, 159, 159, 165, 165, 231, 231, 269, 269, 306, 306, 351, 351, 364, 364, 403, 403, 458, 458, 529, 529, 568, 568, 700, 700, 796, 796], "q = (0, 1/2, 0)": [50, 50, 74, 74, 102, 102, 115, 115, 127, 127, 156, 156, 183, 183, 214, 214, 264, 264, 275, 275, 360, 360, 391, 391, 402, 402, 438, 438, 560, 560, 601, 601, 677, 677, 799, 799], "q = (1/2, 0, 1/2)": [58, 58, 80, 80, 102, 102, 119, 119, 127, 127, 159, 159, 167, 167, 232, 232, 272, 272, 294, 294, 351, 351, 354, 354, 400, 400, 439, 439, 589, 589, 598, 598, 669, 669, 791, 791]}, "dispersion_cm-1": {"(ζ, 0, 0)": {"ζ = 0": [0, 0, 0, 61, 74, 77, 101, 119, 125, 132, 149, 159, 165, 184, 209, 247, 254, 276, 290, 291, 329, 340, 372, 391, 404, 410, 429, 523, 545, 581, 591, 594, 614, 750, 757, 819], "ζ = 1/4*": [26, 39, 51, 55, 90, 90, 102, 112, 113, 144, 154, 163, 170, 181, 208, 257, 259, 269, 279, 289, 334, 350, 375, 387, 398, 403, 429, 510, 534, 565, 584, 613, 631, 747, 758, 820], "ζ = 1/2": [-58, 37, 58, 63, 75, 75, 104, 111, 132, 160, 166, 167, 172, 191, 205, 243, 256, 265, 276, 318, 337, 353, 379, 385, 386, 395, 430, 490, 516, 556, 604, 625, 632, 744, 759, 820]}, "(0, ζ, 0)": {"ζ = 0": [0, 0, 0, 63, 66, 83, 101, 123, 125, 132, 133, 161, 165, 172, 184, 227, 255, 276, 290, 318, 329, 372, 388, 404, 410, 424, 433, 483, 523, 581, 591, 614, 615, 737, 757, 819], "ζ = 1/4*": [29, 40, 64, 72, 73, 103, 109, 110, 127, 138, 142, 158, 171, 180, 194, 222, 258, 272, 274, 301, 343, 374, 380, 398, 402, 430, 439, 448, 540, 573, 597, 604, 643, 711, 778, 813], "ζ = 1/2": [50, 50, 74, 74, 102, 102, 115, 115, 127, 127, 156, 156, 183, 183, 214, 214, 264, 264, 275, 275, 360, 360, 391, 391, 402, 402, 438, 438, 560, 560, 601, 601, 677, 677, 799, 799]}, "(0, 0, ζ)": {"ζ = 0": [0, 0, 0, 61, 63, 74, 102, 119, 123, 125, 132, 159, 161, 165, 202, 227, 254, 290, 291, 301, 318, 329, 391, 402, 410, 424, 482, 483, 523, 545, 591, 614, 615, 704, 759, 819], "ζ = 1/4*": [21, 23, 58, 60, 61, 80, 113, 113, 119, 125, 148, 157, 165, 166, 212, 226, 245, 273, 308, 312, 321, 334, 386, 403, 406, 410, 482, 503, 505, 547, 587, 608, 633, 692, 771, 813], "ζ = 1/2": [28, 28, 63, 63, 90, 90, 100, 100, 135, 135, 143, 143, 174, 174, 233, 233, 240, 240, 325, 325, 331, 331, 384, 384, 406, 406, 486, 486, 534, 534, 592, 592, 665, 665, 794, 794]}}, "density_of_states": {"bin_width_cm-1": 50, "percent_of_modes": [4, 12, 13, 10, 6, 9, 5, 9, 7, 3, 2, 7, 3, 3, 2, 3, 2], "percent_imaginary": 0.1}, "mean_frequency_cm-1": null, "zero_point_energy_meV_per_atom": null, "vibrational_entropy_J_per_K_mol_atoms": null, "isochoric_heat_capacity_J_per_K_mol_atoms": null}, "ground_state": {"method": "r²SCAN", "program": "our DFT code", "energy_above_hull_meV_per_atom": 61, "magnetic_order": "none"}, "notes_on_the_results": {"notes": ["There are imaginary modes at 1 of the 8 wavevectors that were calculated. The lowest calculated mode is 58i cm⁻¹ at q = (1/2, 0, 0). It has 98% of its kinetic energy on O. O moves furthest. So the crystal would distort at 0 K, unless zero-point motion prevents it. Heat can make such a structure stable, which harmonic phonons can't show.", "The optical frequencies at Γ are without the shift of the longitudinal modes, which takes none above the highest.", "The sums over the modes don't count as values, since they need every mode to be real. With every imaginary mode taken as a real one of the same size, the sums over the zone give a mean frequency of 320 cm⁻¹, a zero-point energy of 59.4 meV per atom, and at 298 K an entropy of 24.3 and a heat capacity of 19.8 J/(K·mol of atoms).", "The remaining notes are on the crystal's structure and ground state.", "The crystal lies 61 meV per atom above another structure of this formula, a measured one (COD 1532721) in space group Pnna.", "Without spin–orbit coupling, a wide gap in r²SCAN of an oxide of Bi is typically within about 10% of the measured edge of absorption."]}, "run_times": {"this_property": ["Our DFT code, r²SCAN single point, 85 runs: from 13 s (12 atoms, 64 k-points) to 34 s (24 atoms, 32 k-points) on 4 vCPUs (AMD EPYC), summing to 36 min.", "Our DFT code, r²SCAN DFPT permittivity and Born charges with their ground state (12 atoms, 54 k-points, further k-points of its own for the field's response): 10 s on 16 vCPUs (AMD EPYC).", "phonopy, phonon spectrum and thermal properties from given force constants (12 atoms): 4 s on 4 vCPUs (Intel Xeon).", "phonopy, phonon density of states from given force constants (12 atoms): 2 s on 4 vCPUs (Intel Xeon).", "phonopy, phonon dispersion from given force constants (12 atoms): 1 s on 4 vCPUs (Intel Xeon).", "Together these used 2.5 vCPU-hours."]}}